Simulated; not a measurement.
{"formula": "Cs3NpPu2Se6", "space_group": "C2/m", "property": "magnetic ground state among collinear orders", "method": {"name": "r²SCAN+rVV10", "program": "dft", "known_error": "On compounds of Ce, Yb and the actinides in our tests, it told rightly whether a magnet has a net moment or is an antiferromagnet in 29 of 41, and gave moments to 30 of 43 that have no magnetic order."}, "notes": ["The moments are spins alone, and a site's is that within a sphere whose radius is about 0.4 of its atom's shortest bond.", "A label such as Se1 counts that element's sites, in the structure's order.", "A partly filled 5f shell has several states in r²SCAN, and a calculation can end in one that is up to 0.1 eV per atom above the lowest, with another gap and another ranking of the magnetic orders.", "The moments on neptunium and plutonium are the spins alone, without the orbital moment, which opposes the spin and is usually as large or larger. The real moments on neptunium and plutonium, and their order, may be quite different, or they may vanish. With five 5f electrons plutonium's real moment is about 1 μB at most, and with six it is zero, so a larger spin here doesn't mean a larger real moment.", "r²SCAN puts the filled 5f levels of neptunium and plutonium too high and the empty ones too low, so the real gap may be much wider than r²SCAN's."], "caution": "Some of these results are doubtful; see the notes after them.", "values": {"magnetic_order": "ferromagnetic", "kind_of_order_is_decided_in_this_method": false, "net_moment_μB_per_formula_unit": 14.0, "magnetisation_T": 0.4, "site_moments_μB": {"Np": 3.72, "Pu": 4.87, "Se1": -0.07, "Se2": -0.06}, "list_of_orders": [{"order": "parallel spins", "energy_meV_per_magnetic_atom": 0}, {"order": "spins opposed in none of the Np–Pu pairs at 4.34 Å, none of the Pu–Pu pairs at 4.34 Å and all of the Np–Np pairs at 8.66 Å", "energy_meV_per_magnetic_atom": 0.0}, {"order": "spins opposed in 1/3 of the Np–Pu pairs at 4.34 Å, 1/3 of the Pu–Pu pairs at 4.34 Å and none of the Np–Np pairs at 8.66 Å", "energy_meV_per_magnetic_atom": 10.4}, {"order": "spins opposed in all of the Np–Pu pairs at 4.34 Å, none of the Pu–Pu pairs at 4.34 Å and all of the Np–Np pairs at 8.66 Å", "energy_meV_per_magnetic_atom": 22}, {"order": "Np opposed to Pu (spins opposed in all of the Np–Pu pairs at 4.34 Å, none of the Pu–Pu pairs at 4.34 Å and none of the Np–Np pairs at 8.66 Å)", "energy_meV_per_magnetic_atom": 22}]}, "structure": {"cell": {"a": 7.507, "b": 13.011, "c": 8.664, "beta": 106.75}, "sites": [["Cs", "2a", 0, 0, 0], ["Cs", "4g", 0, 0.3332, 0], ["Np", "2d", 0, 0.5, 0.5], ["Pu", "4h", 0, 0.1667, 0.5], ["Se", "4i", 0.2295, 0, 0.689], ["Se", "8j", 0.2299, 0.3329, 0.6887]], "relaxed_in": "r²SCAN+rVV10", "starting_structure": "a calculated one from the Alexandria database"}, "ground_state": {"method": "r²SCAN+rVV10", "program": "dft", "energy_above_hull_meV_per_atom": null}, "notes_on_the_results": {"notes": ["By their coarse meshes of k-points, the list's energies can be several meV off.", "The magnetic order is undecided, since the lowest states are too close to rank with confidence. One of them has opposed spins and no net moment, and the values are for another.", "This is the lowest state found from 15 collinear starts. The list's distances and energies, per Np or Pu atom, are from rougher runs with fewer k-points, on the structure relaxed from parallel spins. With the full k-points, and relaxed only where that promised a gain, the best other state lies within 0.1 meV per Np or Pu atom of it. The list leaves out further states.", "The f electrons can settle in several states here, and a plain start needn't reach the lowest. So after a first relaxation and search of the magnetic orders, the DFT code searched for it, on coarse settings and with no symmetry imposed. The r²SCAN+rVV10 structure and order were then found again, starting from that search's orbitals, which have less symmetry than the structure that is given, as the final ones may. A lower state may still exist, as in a larger cell. The starts and orders that this record tells of are the second search's. Each search of the orbitals was also tried with a negligible U, of 10⁻⁶ eV, which can change where it ends. The crystal isn't compared with competing phases, since their orbitals weren't searched in that way. The ground state wasn't run with spin–orbit coupling."]}}